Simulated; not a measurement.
{"molecule": "SbO2Cl", "what": "The cross section and rate for the ionisation of chlorodioxoantimony by electrons, with its polarisability, in the gas", "formula": "ClO2Sb", "about": "Each species is calculated as one molecule in vacuum, in its lowest form found. Molecules are chosen to fill series, and some have never been made.", "series": ["The ions of MO2Cl, in the gas", "The ions of SbO2X, in the gas", "The ions of SbOₙCl, in the gas"], "method": {"structure": "The lowest form found of the neutral, a singlet, from starts that the learned potential OrbMol-v2 proposed. It was relaxed in ωB97X-D3(BJ), in PySCF.", "cross_section": "The binary-encounter-Bethe (BEB) model of Kim and Rudd (Phys. Rev. A 50, 3954), a formula with no fitted constant, on the binding and kinetic energies of Hartree–Fock orbitals from PySCF 2.15.1. Those are in def2-TZVP. The level with the largest share (46%) of the orbital that ωB97X-D3(BJ)'s ion lacks is moved to ωB97M-V's vertical ionisation energy, as is any that lies above that, and the others keep Hartree–Fock's energies, which are often too deep. The rates depend strongly on those levels, so they're rougher than the peak. It's the total over all the ions that a collision gives, but leaves out excitation followed by autoionisation. Orbitals of like energies are listed together. Atoms beyond Ne have that basis uncontracted, and SBKJC core potentials, after Huo and Kim (Chem. Phys. Lett. 319, 576). Ionisation from those cores is left out.", "on_G₀W₀'s_levels": "The same sum, on ωB97X-D3(BJ)'s orbitals in that basis, with their binding energies from PySCF's G₀W₀ (density-fitted, by analytic continuation), and with no level moved. Each estimates a band of the photoelectron spectrum, without spin–orbit coupling, though beyond about 20 eV a real band often breaks up into satellites. Levels that DFT puts deeper than 40 eV only keep DFT's energies, and are marked so. A level's make-up is Löwdin's, in the free atoms' orbitals.", "dipole_and_polarisability": "ωB97M-V without its VV10 term, in PySCF, with all electrons in x2c-TZVPPall and diffuse functions. The polarisability is the electronic part alone, from the dipole in small static fields."}, "checks_against_measurements": ["On 13 measured peak cross sections of main-group molecules (etchants, CO2 and halides of Si, Ga, Ge and Sn), BEB on Hartree–Fock's levels is off by a mean of 1.54 Å² (20.6%), and it misses the limits that were set beforehand (20% in values, 50% in their differences, and 85% of those with the right sign). Its mean signed error is -9.8%, and its largest is 3.71 Å². Its differences between related molecules are 38% off, and 10 of the 11 that are clearly not zero have the right sign. On those 13, BEB on G₀W₀'s levels is off by 22.7%, and misses the limits too. On 7 more (alcohols, oxides of nitrogen and C2H2), which are too few to judge, the two are off by 12.5% and 20.6%, or 16.1% and 19.5% with a rough value for SiMe4.", "The rates, and the cross sections away from the peak, aren't checked.", "On 240 measured photoelectron bands up to 20 eV, of 50 small closed-shell molecules with no metal (matched in order), G₀W₀ is off by a mean of 0.24 eV (1.6%) and at most 1.0 eV, which passes the limit of 3% that was set beforehand. On 58 measured first bands of closed shells, many with heavy atoms, G₀W₀ is off by a mean of 0.15 eV (1.3%) and at most 0.5 eV, which passes the limit of 3% that was set beforehand. Radicals' aren't checked.", "On 16 measured polarisabilities (of hydrides, halides, three metallocenes and OsO4), ωB97M-V is off by a mean of 0.31 Å³ (3.6%), which passes the limit of 6% that was set beforehand, as do its trends. It had no case like this one, so this counts as unchecked."], "vertical_ionisation_energy_eV": {"ωB97M-V": 11.41, "PBE0-D3(BJ)": 11.3, "r²SCAN-D4": 11.17, "B2GP-PLYP-D3(BJ)": 11.56, "CCSD(T)": 11.53}, "Hartree–Fock_orbitals_[binding_eV,kinetic_eV,electrons]": [[13.1, 56.7, 2], [13.5, 50.8, 2], [13.5, 59.7, 2, "moved to the ionisation energy"], [13.8, 37.0, 4], [15.1, 32.4, 2], [15.2, 39.4, 2], [16.0, 38.2, 2], [19.8, 31.2, 2], [31.1, 15.9, 2], [34.6, 75.3, 2], [35.2, 67.5, 2], [560.2, 794.8, 4]], "BEB_cross_section_Å²": {"12 eV": 0.0372, "15 eV": 0.537, "20 eV": 2.45, "30 eV": 5.36, "50 eV": 7.98, "70 eV": 8.73, "100 eV": 8.72, "200 eV": 7.17, "500 eV": 4.31, "1000 eV": 2.64}, "its_peak": {"eV": 83, "Å²": 8.82}, "BEB_rate_coefficient_for_Maxwellian_electrons_m³_per_s": {"kT = 2 eV": {"value": 8.2e-17, "with_the_methods'_highest_and_lowest_ionisation_energies": [7.9e-17, 8.7e-17]}, "kT = 3 eV": {"value": 9.6e-16, "with_the_methods'_highest_and_lowest_ionisation_energies": [9.5e-16, 1e-15]}, "kT = 5 eV": {"value": 8.3e-15, "with_the_methods'_highest_and_lowest_ionisation_energies": [8.2e-15, 8.4e-15]}, "kT = 10 eV": {"value": 5.2e-14, "with_the_methods'_highest_and_lowest_ionisation_energies": [5.1e-14, 5.2e-14]}}, "on_G₀W₀'s_levels": {"G₀W₀_levels_[binding_eV,kinetic_eV,electrons,make-up]": [[11.7, 59.9, 4, "96% O 2p"], [12.0, 53.5, 2, "78% O 2p"], [12.8, 38.5, 4, "55% Cl 3p, 40% O 2p"], [13.9, 29.1, 2, "44% Cl 3p, 29% O 2p"], [14.0, 42.2, 2, "50% O 2p, 34% Cl 3p"], [14.7, 36.8, 2, "40% O 2p, 34% Cl 3p"], [18.1, 33.4, 2, "31% Sb 5s, 23% Cl 3p"], [26.5, 17.8, 2, "83% Cl 3s"], [28.9, 76.2, 2, "80% O 2s"], [29.6, 63.9, 2, "72% O 2s, 20% Sb 5s"], [523.7, 794.0, 4, "100% O 1s", "DFT's"]], "BEB_cross_section_Å²": {"12 eV": 0.0389, "15 eV": 1.02, "20 eV": 3.31, "30 eV": 6.5, "50 eV": 9.32, "70 eV": 10.0, "100 eV": 9.91, "200 eV": 8.04, "500 eV": 4.79, "1000 eV": 2.92}, "its_peak": {"eV": 79, "Å²": 10.1}, "BEB_rate_coefficient_for_Maxwellian_electrons_m³_per_s": {"kT = 2 eV": 1.3e-16, "kT = 3 eV": 1.4e-15, "kT = 5 eV": 1.1e-14, "kT = 10 eV": 6.4e-14}, "agreement": "Its first level, at 11.65 eV, is 2% above ωB97M-V's vertical ionisation energy. Its peak is 14% above that on Hartree–Fock's levels, and its rate at kT = 3 eV is 48% above theirs."}, "in_ωB97M-V": {"dipole_moment_D": 1.49, "mean_polarisability_Å³": 8.65}, "atoms_in_ωB97X-D3(BJ)_Å": "Sb 0.000 0.000 0.000; O 0.087 1.022 -1.459; O 1.075 -0.514 1.327; Cl -2.081 -0.912 0.237", "run_times": ["ωB97X-D3(BJ) relaxations of a neutral species, with its vibrations, and its single points in four functionals and with spin–orbit coupling, and its ions at that structure, its Hartree–Fock orbitals and its dipole in small fields, in PySCF (4 atoms): 377 s on 4 vCPUs (AMD EPYC).", "ωB97X-D3(BJ) single points of a neutral and its cation, with the neutral's Hartree–Fock orbitals and G0W0 levels, in PySCF (4 atoms): 48 s on 4 vCPUs (AMD EPYC)."]}